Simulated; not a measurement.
{"formula": "Ni(C2H8N2)(C2O4)", "space_group": "C2/m", "property": "band gap", "method": {"name": "HSE06, without phonons or spin–orbit coupling", "program": "dft", "known_error": "In our tests on 44 magnetic insulators of 3d metals, HSE06 missed the measured gap, mostly an edge of absorption, by 0.7 eV on average, and was usually too wide."}, "notes": ["Whether the gap is direct is judged in the zone of the magnetic cell, which is twice as large as the crystal's primitive cell and folds its bands.", "Excitations within a partly filled d shell can absorb light far below this gap.", "The remaining notes are on the crystal's structure and ground state.", "r²SCAN+rVV10 can choose the wrong magnetic order, or give one to a crystal that really has none."], "structure": {"cell": {"a": 7.516, "b": 8.234, "c": 5.368, "beta": 109.41}, "sites": [["N", "4i", 0.2968, 0, 0.1369], ["H", "8j", 0.1505, 0.3921, 0.1845], ["H", "8j", 0.1588, 0.4002, 0.746], ["Ni", "2a", 0, 0, 0], ["C", "4h", 0, 0.094, 0.5], ["C", "4i", 0.3931, 0, 0.9384], ["O", "8j", 0.0047, 0.1637, 0.2942]], "relaxed_in": "r²SCAN+rVV10", "starting_structure": "a measured one from the Crystallography Open Database"}, "values": {"band_gap_eV": 3.8, "gap_type": "indirect", "least_direct_gap_eV": 4.11}, "ground_state": {"method": "r²SCAN+rVV10", "program": "dft", "energy_above_hull_meV_per_atom": 88, "band_gap_eV": 2.18, "magnetic_order": "antiferromagnetic"}, "run_times": {"this_property": ["HSE06 single point with band energies (38 atoms, 24 k-points, bands at 6 k-points, spin-polarised): 61 s on 16 vCPUs (AMD EPYC)."]}}